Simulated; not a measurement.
{"formula": "Ba2OsH6", "space_group": "Fm-3m", "property": "elastic stiffness", "method": {"name": "r²SCAN, from the stresses under strains of about 1% with the atoms relaxed, at 0 K", "program": "dft", "known_error": "In our tests of r²SCAN on semiconductors and insulators without moments, the bulk modulus was typically 6% from the measured one (167 crystals), and the shear modulus 4%, mostly too high (57)."}, "notes": ["The constants are the independent ones, in Voigt's notation.", "The first three moduli are a polycrystal's, as Hill's means of Reuss's and Voigt's bounds, and they give the sound speeds and the Debye temperature. The hydrostatic bulk modulus is a single crystal's, in the limit of zero pressure. The minimum conductivity is Cahill's estimate of what vibrations alone would carry in the same solid fully disordered, at high temperature, and isn't the crystal's.", "An elastically stable crystal can still have unstable vibrations.", "The values leave out spin–orbit coupling.", "The remaining notes are on the crystal's structure and ground state.", "The gap in r²SCAN is typically 20 to 30% too narrow, by our tests.", "With spin–orbit coupling a gap in r²SCAN is usually too narrow, so it needn't be nearer the real one than the gap without."], "values": {"bulk_modulus_GPa": 46.1, "shear_modulus_GPa": 21.6, "young_modulus_GPa": 56.1, "poisson_ratio": 0.3, "elastically_stable": true, "elastic_constants_GPa": {"C11": 85.0, "C12": 26.6, "C44": 17.6}, "density_g_per_cm3": 5.98, "hydrostatic_bulk_modulus_GPa": 46.1, "bulk_modulus_bounds_GPa": [46.1, 46.1], "shear_modulus_bounds_GPa": [21.0, 22.2], "universal_anisotropy_index": 0.3, "bulk_over_shear_modulus": 2.13, "young_moduli_along_x_y_z_GPa": [72.3, 72.3, 72.3], "linear_compressibilities_along_x_y_z_per_TPa": [7.24, 7.24, 7.24], "longitudinal_sound_speed_km_per_s": 3.54, "transverse_sound_speed_km_per_s": 1.9, "mean_sound_speed_km_per_s": 2.12, "debye_temperature_K": 259, "minimum_lattice_thermal_conductivity_W_per_m_K": 0.69}, "structure": {"cell": {"a": 8.056}, "sites": [["Ba", "8c", 0.25, 0.25, 0.25], ["Os", "4a", 0, 0, 0], ["H", "24e", 0.215, 0, 0]], "relaxed_in": "r²SCAN", "starting_structure": "a calculated one from the Materials Project"}, "ground_state": {"method": "r²SCAN", "program": "dft", "energy_above_hull_meV_per_atom": 0, "magnetic_order": "none"}, "run_times": {"this_property": ["r²SCAN relaxation in a fixed cell for the elastic constants, 3 runs (9 atoms, 5×5×5 k-mesh): from 5 s (1 step) to 18 s (4 steps) on 4 vCPUs (AMD EPYC), summing to 34 s."]}}